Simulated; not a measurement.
{"formula": "SrHfS3", "space_group": "Pnma", "property": "doping limits", "method": {"name": "r²SCAN supercells of the charged native defects, at one k-point, corrected for their size, and set against HSE06's band edges", "program": "VASP 6.6.1, with our DFT code for the band edges and the permittivity, and pydefect 0.10.1 for the correction", "known_error": "Where two crystals' limits differed by 0.75 eV or more, the one with the lower value had reached the higher measured carrier density in 26 of 26 p-type pairs, mostly against three oxides, and 36 of 47 n-type ones, and in wide gaps the limits can be too hopeful by 0.7 eV or more."}, "notes": ["The limits are from vacancies of Sr, Hf and S; interstitial Sr, Hf and S; the antisites S on Sr, S on Hf, Sr on S, Hf on S, Hf on Sr and Sr on Hf. Net charges are in brackets, with any spin. With its electrons paired, each is taken at its usual charges, or, if it has none, at growing charges of both signs, up to one that is too great for it, and beyond 4 only as far as its ions' full charges lead. Unpaired electrons are tried where one of those states has a level for them. A listed state needn't be the defect's stable one anywhere in the gap, and at a high charge may include carriers that the host traps beside it. The supercell has 60 atoms, and its images lie 9.8 Å apart. There, at one mean-value k-point, away from Γ, VASP relaxed 88 defect structures with PBEsol, and then, with r²SCAN, each defect's best at each charge that it held. A relaxation stops, often at its first step in the second functional, once it is predicted to gain under 4 meV more in the first or 8 meV in the second, and that gain is counted. One that runs out of steps may have up to 50 meV left. The size correction (after Kumagai and Oba) uses a static permittivity of 36 to 40 by axis.", "A limit is the Fermi level at which the first of these native defects costs nothing, and says nothing of whether a dopant dissolves or is shallow.", "The remaining notes are on the crystal's structure and ground state.", "The gap in r²SCAN is typically 20 to 30% too narrow, by our tests.", "With spin–orbit coupling a gap in r²SCAN is usually too narrow, so it needn't be nearer the real one than the gap without."], "caution": "The crystal's structure or ground state is in some doubt; see the notes after the results.", "structure": {"cell": {"a": 7.088, "b": 9.746, "c": 6.741}, "sites": [["Sr", "4c", 0.0768, 0.25, 0.4768], ["Hf", "4a", 0, 0, 0], ["S", "4c", 0.4823, 0.25, 0.5941], ["S", "8d", 0.1981, 0.548, 0.694]], "relaxed_in": "r²SCAN", "starting_structure": "a calculated one from the Materials Project"}, "values": {"host_band_gap_eV": 2.32, "p_type_limit_above_valence_band_eV": 0.32, "n_type_limit_below_conduction_band_eV": -0.5, "growth_for_these_limits": "the best for each doping"}, "ground_state": {"method": "r²SCAN", "program": "our DFT code", "energy_above_hull_meV_per_atom": 7, "magnetic_order": "none"}, "notes_on_the_results": {"notes": ["Aligned by the mean electrostatic potential, HSE06's valence-band top lies 0.35 eV below r²SCAN's, and its conduction-band bottom 0.14 eV above r²SCAN's, whose gap is 1.83 eV with the supercell's settings. These values leave out spin–orbit coupling, which narrows the ground state's gap by 0.11 eV. The chemical potentials are bounded by the crystal's competing phases, calculated in our DFT code with r²SCAN at 0 K. Any lower form of its own formula is ignored.", "p-type limit: 0.32 eV, counted from the valence-band top into the gap. With the Fermi level there, Hf on Sr (2+) costs nothing. This is in the growth that favours p-type doping most, with chemical potentials, counted from the elements at 0 K, of −4.93 eV for Sr, −5.52 eV for Hf and 0.00 eV for S, in equilibrium with elemental S and solid SrS from the Materials Project.", "In that growth, with the Fermi level at the valence-band top, the formation energies, in the order in which the donors would pin it, are −0.63 eV for Hf on Sr (2+), −1.04 eV for interstitial Hf (4+), −0.33 eV for the S vacancy (2+), 0.21 eV for Hf on S (6+), 0.93 eV for Sr on S (4+), 1.30 eV for Hf on S (5+, spin 1/2), 0.82 eV for interstitial Hf (3+, spin 1/2), 1.22 eV for interstitial Sr (3+, spin 1/2), 0.88 eV for S on Sr (2+), 0.99 eV for interstitial Sr (2+), 2.76 eV for Hf on S (4+, spin 1), 2.77 eV for Sr on S (3+, spin 1/2), 4.48 eV for Hf on S (3+, spin 1/2), 1.94 eV for S on Sr (+, spin 1/2), 2.21 eV for S on Hf (+, spin 1/2), 5.04 eV for Sr on S (2+, spin 1), 6.52 eV for Hf on S (2+, spin 1) and 8.88 eV for Hf on S (+, spin 1/2). Where a defect costs more at a greater charge, by these energies it never takes that charge with the Fermi level in the gap. Hf on Sr (2+) has 8 S at 2.62 to 3.50 Å, where Sr had 8 S at 2.97 to 3.36 Å.", "n-type limit: −0.50 eV, counted from the conduction-band bottom into the gap, and so inside the band. Only with the Fermi level there would the Hf vacancy (4−) cost nothing. This is in the growth that favours n-type doping most, with chemical potentials, counted from the elements at 0 K, of −2.89 eV for Sr, −1.44 eV for Hf and −2.04 eV for S, in equilibrium with solid SrS from the Materials Project and solid SrHf₃S₆ from our own calculations. The limit depends on how stable solid SrHf₃S₆ really is, for which only a predicted structure was used.", "In that growth, with the Fermi level at the conduction-band bottom, the formation energies, in the order in which the acceptors would pin it, are 2.01 eV for the Hf vacancy (4−), 1.36 eV for the Sr vacancy (2−), 1.38 eV for Sr on Hf (2−), 4.12 eV for S on Sr (4−), 3.39 eV for the Hf vacancy (3−, spin 1/2), 4.65 eV for S on Hf (4−), 4.49 eV for S on Sr (3−, spin 1/2), 3.03 eV for interstitial S (2−), 6.02 eV for S on Hf (3−, spin 1/2), 4.18 eV for S on Sr (2−), 6.60 eV for S on Hf (2−), 3.63 eV for interstitial S (−, spin 1/2), 3.65 eV for the Sr vacancy (−, spin 1/2), 3.68 eV for Sr on Hf (−, spin 1/2), 5.83 eV for S on Sr (−, spin 1/2) and 7.38 eV for S on Hf (−, spin 1/2). Where a defect costs more at a greater charge, by these energies it never takes that charge with the Fermi level in the gap. Around the Hf vacancy (4−), its 6 nearest S (at first 2.52 to 2.55 Å away) move about 0.1 Å outwards.", "S on Sr (4+), S on Sr (3+) and S on Hf (2+) are left out, since each doesn't hold that charge here, and takes electrons from the valence band or from distant atoms. Hf on Sr (+), the S vacancy (2−), the S vacancy (−), S on Hf (6−), S on Hf (5−), Sr on S (2−), Sr on S (−), Hf on S (2−) and Hf on S (−) are left out, since each doesn't hold that charge here, and gives electrons to the conduction band or to distant atoms. Whether a defect holds a charge was tested only in PBEsol or r²SCAN, so a state that is left out might be held with the Fermi level between r²SCAN's band edge and HSE06's. Both limits lie beyond r²SCAN's own band edges, so such a state could pin the Fermi level sooner. A hole or an electron in a wide orbital that is made of a band's own states is taken to move with that band's edge from r²SCAN to HSE06. The formation energies above include that change, which is 0.35 eV for interstitial Sr (3+, spin 1/2), 0.35 eV for S on Hf (+, spin 1/2), 0.14 eV for Sr on S (2+, spin 1), 0.35 eV for the Sr vacancy (−, spin 1/2) and 0.35 eV for Sr on Hf (−, spin 1/2).", "The remaining notes are on the crystal's structure and ground state.", "The crystal lies 7 meV per atom above another structure of this formula, one from OQMD in space group Pnma too but with its atoms arranged differently."]}, "run_times": {"this_property": ["Our DFT code, r²SCAN single point (20 atoms, 24 k-points): 33 s on 4 vCPUs (AMD EPYC).", "Our DFT code, HSE06 single point with band energies (20 atoms, 24 k-points, bands at 5 k-points): 4.3 min on 16 vCPUs (AMD EPYC).", "Our DFT code, r²SCAN single point with band energies (20 atoms, 54 k-points, bands at 4 k-points): 37 s on 4 vCPUs (AMD EPYC).", "Our DFT code, r²SCAN DFPT Γ-point phonons, permittivity and Born charges with their ground state (20 atoms, 36 k-points, further k-points of its own for the field's response): 3.1 min on 16 vCPUs (AMD EPYC).", "pydefect, finite-size charge corrections, 126 runs: 2 to 3 s each on 4 vCPUs, summing to 4.6 min.", "Its runs, timed or not, include those on the perfect crystal, and any on an element, but not those behind its hull of competing phases."]}}